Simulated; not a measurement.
{"formula": "ScRuCu2", "space_group": "P4/mmm", "property": "orbital make-up of the electronic states", "method": {"name": "r²SCAN, with Löwdin's projections of the states", "program": "our DFT code", "known_error": "In our tests on 61 crystals, our DFT code and VASP agreed within 0.05 eV on a centre and 1 point on a share nine times in ten, but another choice of orbitals often changes a share by 10 to 60% of itself, and typically moves a centre by 0.1 eV, or by 0.3 for an early metal's d and 0.7 for a metal's p."}, "notes": ["Our DFT code projects the states on free atoms' orbitals, made orthogonal by Löwdin's method, and our own script averages over energy, so counts and shares are approximate.", "A shell's centre is the mean energy of the middle 80% of its filled states, over all its element's atoms, and its marks are the means around their 10% and 90% points. Its count includes its share of the bonds, so a formally empty shell has one too.", "Energies are from the Fermi level, and states are counted down to −12 eV, or −17 for Sc 3d. A shell may have gaps between its marks, so its centre is a mean and needn't be a level. Weight in a distant band can pull a mark far out, and the centre too.", "Densities of states are of both spins, and are converged to about 5%, except beside narrow peaks and in dips. Those at the Fermi level are averaged over about 0.1 eV, so beside a steep edge they take in its tail.", "The rest of the states lies in shells that aren't named, such as most elements' outer s, or in no orbital, as between the atoms. Most metals' empty p shells aren't projected on, so their neighbours' counts and shares take in part of that weight.", "The d shell of Sc is wide enough to take in part of the neighbours' states, so its weight in the filled states and at the Fermi level can be too high.", "The remaining notes are on the crystal's structure and ground state.", "r²SCAN can give a metal moments that are too large, or that the real one lacks, and can choose the wrong order."], "caution": "The crystal's structure or ground state is in some doubt; see the notes after the results.", "structure": {"cell": {"a": 3.754, "c": 3.966}, "sites": [["Sc", "1a", 0, 0, 0], ["Ru", "1c", 0.5, 0.5, 0], ["Cu", "2e", 0, 0.5, 0.5]], "relaxed_in": "r²SCAN", "starting_structure": "a calculated one from the Alexandria database"}, "values": {"filled_shells": {"Sc 3d": {"electrons_per_atom": 2.0, "centre_eV": -2.46, "lower_mark_eV": -4.6, "upper_mark_eV": -0.6}, "Ru 4d": {"electrons_per_atom": 7.7, "centre_eV": -1.94, "lower_mark_eV": -4.2, "upper_mark_eV": -0.6}, "Cu 3d": {"electrons_per_atom": 9.7, "centre_eV": -3.11, "lower_mark_eV": -4.1, "upper_mark_eV": -1.8}}, "states_at_the_fermi_level_per_eV_per_atom": 0.51, "mean_states_per_eV_per_atom_in_ranges_from_the_fermi_level": {"−1.5 to 0 eV": 0.99, "−0.3 to 0 eV": 0.55, "0 to 0.3 eV": 0.51, "0 to 1.5 eV": 0.36}, "shares_at_the_fermi_level_percent": {"Ru 4d": 48, "Sc 3d": 17, "Cu 3d": 11, "the rest": 23}, "states_at_the_fermi_level_per_eV_per_atom_of_its_element": {"Sc 3d": 0.36, "Ru 4d": 0.98, "Cu 3d": 0.12}}, "ground_state": {"method": "r²SCAN", "program": "our DFT code", "energy_above_hull_meV_per_atom": 89, "magnetic_order": "ferromagnetic"}, "notes_on_the_results": {"notes": ["Within 1.5 eV of the Fermi level the density of states, per eV and atom and averaged over about 0.1 eV, is highest (1.48) at the lower end of that range. Within 1.5 eV of the Fermi level it is lowest (0.19) at +0.55 eV.", "The remaining notes are on the crystal's structure and ground state.", "The ground state leaves out spin–orbit coupling, which is strong on Ru, and can change or remove the moments, and with them the order and any gap."]}, "run_times": {"this_property": ["Our DFT code, r²SCAN single point with density of states (4 atoms, 900 k-points, 5,508-point k-mesh for the density of states, spin-polarised): 94 s on 4 vCPUs (Intel Xeon)."]}}